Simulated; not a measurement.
{"title": "SiCl₄(g) → SiCl₃* + Cl*, at two neighbouring top atoms (bare Si and bare Si) on otherwise H-covered Si(111)", "sort": "dissociative adsorption", "process": "epitaxy on Si from the vapour, or its doping, pretreatment or contamination", "equation": "SiCl₄(g) → SiCl₃* + Cl*", "surface": "H-covered Si(111): unreconstructed. Each dangling bond bears H, except at the reacting site. The site is two neighbouring top atoms (Si and Si), which are bare. What it costs to uncover a site isn't counted. In the equation, * marks a group on the surface.", "molecules": ["silicon tetrachloride"], "series": [{"series": "dissociative adsorption, as the face changes (reaction: SiCl₄(g) → SiCl₃* + Cl*; crystal: Si; cover of the other sites: H)", "what_changes": "the face", "here": "(111), at two neighbouring top atoms (bare Si and bare Si)"}, {"series": "dissociative adsorption, as the reaction changes (crystal: Si; face: (111); cover of the other sites: H; at two neighbouring top atoms (bare Si and bare Si))", "what_changes": "the reaction", "here": "SiCl₄(g) → SiCl₃* + Cl*"}], "method": {"slab": "The slab has 8 atomic layers, and was built at the bulk's r²SCAN+rVV10 lattice constants. Its lowest two layers are held, as is the underside's ending of H. The top's reconstruction and cover were chosen, and weren't tested against others. For this record DFT relaxed all but the 27 held atoms of the slab's 88 (Si₇₂H₁₆), in a periodic cell of 11.53 by 11.53 Å at 120° (1.15 nm²) that is 30 Å high.", "dft": "Plane-wave PAW DFT in our DFT code, with a cutoff of 510 eV (around which the plane waves fade out), a 2×2 mesh of k-points shifted from Γ by 0.5 and 0.5 of a step, Gaussian smearing of 0.02 eV and a dipole correction. Each gas is one molecule in a box, at the same cutoff. Structures were converged on r²SCAN+rVV10's own forces, to 0.03 eV/Å unless a doubt says otherwise, by our optimiser, in which a learned potential only chooses the next point. Each energy is then a single point with a search for lower electronic states, magnetic ones included. The values in HSE06-D3(BJ), rev-vdW-DF2 and RPBE are such single points on r²SCAN+rVV10's structures, and not those methods' own minima or saddles. RPBE has no dispersion term, so can put a state that dispersion binds, as it does a large adsorbed molecule, far too high.", "search": "Paths were searched with the potential PET-MAD (PET-MAD-S 1.6, learned from r²SCAN without spin), with D3(BJ) added. From 2 choices of reacting atoms it relaxed 96 poses with the bonds half made, tried to climb from 2 of them to saddles, and drove the bonds from 10 other starts, and found 10 paths, repeats included. One of the lowest paths was then tried in DFT. Each saddle has a negative curvature in DFT, and was followed down on both sides. A lower path, or another reaction altogether, may exist. Any barrier between the gas and the path's start wasn't searched for in DFT.", "zero_point_terms": "They are harmonic, from the vibrations of 12 atoms at and around the reacting bonds, with all the others held. Each is for r²SCAN+rVV10's own states, and needn't suit a method whose value is between others."}, "known_errors": ["This sort of step missed our check against measurements. Against 3 measured activation energies of hydrides' and HCl's sticking on Si(001) and Ge(001), with zero-point terms added and the lowest of our mechanisms for each, r²SCAN+rVV10 was off by 0.33 eV on average (98% of their mean size), and too low in each. On the same structures the error was 0.26 eV (77%) in HSE06-D3(BJ), 0.21 eV (62%) in rev-vdW-DF2, 0.19 eV (57%) in RPBE. An apparent activation energy of sticking is only a rough measure of the saddle's energy from the gas.", "In 94 random steps of this kind, a second search with two to four times the tries found a path more than 0.1 eV lower, or one with no barrier, in 6, where barriers averaged 1.0 eV. Six slower ones hadn't ended, and neither search can find a mechanism that wasn't among its routes.", "On our structures, mostly of non-metals, VASP's single points repeated 133 of r²SCAN+rVV10's barriers to 0.008 eV on average (1% of their mean size), and 159 reaction energies to 0.012 eV (1%). A finer k-mesh moved such values by under 0.01 eV on average (under 1%), and by 0.17 eV at most.", "Energies are electronic ones, extrapolated to no smearing, with no zero-point, thermal or entropy terms and no spin–orbit coupling. They hold for this slab and coverage, and the slab's size wasn't varied for this case."], "reacting_bonds": {"site_and_mechanism": "SiCl₃ goes to a surface Si atom and Cl to the other", "bonds_to_form": ["Si89–Si5", "Cl90–Si1"], "bonds_to_break": ["Si89–Cl90"]}, "outcome": "One saddle was found on the path.", "values": [{"quantity": "barrier", "definition": "The energy of the saddle less that of the path's start.", "eV": {"r²SCAN+rVV10": 0.55, "HSE06-D3(BJ)": 0.44, "rev-vdW-DF2": 0.26, "RPBE": 0.59}, "agreement": "The slab's 3 methods with dispersion span 0.29 eV, or 53% of r²SCAN+rVV10's value.", "zero_point_term_to_add_eV": {"r²SCAN+rVV10": -0.02}}, {"quantity": "saddle's energy from the gas", "definition": "The energy of the saddle less that of the reactants apart. It's negative where the saddle lies below the gas's level.", "eV": {"r²SCAN+rVV10": 0.2, "HSE06-D3(BJ)": -0.09, "rev-vdW-DF2": -0.12, "RPBE": 0.79}, "agreement": "The slab's 3 methods with dispersion disagree on the sign, and span 0.32 eV, or 160% of r²SCAN+rVV10's value. RPBE, without dispersion, has the same sign as r²SCAN+rVV10.", "zero_point_term_to_add_eV": {"r²SCAN+rVV10": -0.01}}, {"quantity": "reverse barrier", "definition": "The energy of the saddle less that of the path's end.", "eV": {"r²SCAN+rVV10": 2.79, "HSE06-D3(BJ)": 2.8, "rev-vdW-DF2": 2.57, "RPBE": 2.44}, "agreement": "The slab's 3 methods with dispersion span 0.23 eV, or 8% of r²SCAN+rVV10's value.", "zero_point_term_to_add_eV": {"r²SCAN+rVV10": -0.04}}, {"quantity": "largest rise", "definition": "Each method's own largest rise from one state to a later one, between the reactants and the products, among the states that it calculated. In r²SCAN+rVV10 it's from the path's start to the saddle.", "eV": {"r²SCAN+rVV10": 0.55, "HSE06-D3(BJ)": 0.44, "rev-vdW-DF2": 0.26, "RPBE": 0.79}, "agreement": "The slab's 3 methods with dispersion span 0.29 eV, or 53% of r²SCAN+rVV10's value.", "zero_point_term_to_add_eV": {"r²SCAN+rVV10": -0.02}}, {"quantity": "adsorption energy", "definition": "The energy of the path's start less that of the reactants apart. It's negative where the gas binds, before it reacts. Only places near the reacting sites were searched.", "eV": {"r²SCAN+rVV10": -0.35, "HSE06-D3(BJ)": -0.53, "rev-vdW-DF2": -0.37, "RPBE": 0.2}, "agreement": "The slab's 3 methods with dispersion agree on the sign, and span 0.18 eV, or 51% of r²SCAN+rVV10's value. RPBE, without dispersion, has the opposite sign to r²SCAN+rVV10.", "zero_point_term_to_add_eV": {"r²SCAN+rVV10": 0.01}}, {"quantity": "reaction energy", "definition": "The energy of the path's end less that of the reactants apart. It's negative where the step releases energy. The product is the minimum in which this path ends, and may not be the lowest.", "eV": {"r²SCAN+rVV10": -2.58, "HSE06-D3(BJ)": -2.89, "rev-vdW-DF2": -2.68, "RPBE": -1.66}, "agreement": "The slab's 3 methods with dispersion agree on the sign, and span 0.31 eV, or 12% of r²SCAN+rVV10's value. RPBE, without dispersion, has the same sign as r²SCAN+rVV10.", "zero_point_term_to_add_eV": {"r²SCAN+rVV10": 0.03}}], "rate_constants": {"about": "log₁₀ of rates in s⁻¹ over one saddle at one site, by harmonic transition-state theory. Each takes its method's energies, and r²SCAN+rVV10's quantum vibrations of the atoms that the zero-point terms cover, with those under 50 cm⁻¹ raised to that. The spread is that of the methods with dispersion. It isn't the whole error, since tunnelling, other paths, anharmonic motion and the other atoms' entropy are left out. None is given where a barrier is too low for the theory, or from a molecule that the method binds by under 3kT. They haven't been checked against measurements, and aren't rates of growth or etching.", "tables": [{"of": "From the gas over the saddle. It's for a free site and an ideal gas at 1 Torr, and holds while adsorbed molecules mostly desorb again. None is given where they would mostly fill the site.", "rates": [{"celsius": 400, "log10_per_second": {"r²SCAN+rVV10": -0.2, "HSE06-D3(BJ)": 2.0, "rev-vdW-DF2": 2.2, "RPBE": -4.6}, "spread_in_decades": 2.4}, {"celsius": 600, "log10_per_second": {"r²SCAN+rVV10": 0.3, "HSE06-D3(BJ)": 2.0, "rev-vdW-DF2": 2.2, "RPBE": -3.0}, "spread_in_decades": 1.9}, {"celsius": 800, "log10_per_second": {"r²SCAN+rVV10": 0.7, "HSE06-D3(BJ)": 2.1, "rev-vdW-DF2": 2.2, "RPBE": -2.0}, "spread_in_decades": 1.5}, {"celsius": 1000, "log10_per_second": {"r²SCAN+rVV10": 1.0, "HSE06-D3(BJ)": 2.2, "rev-vdW-DF2": 2.3, "RPBE": -1.3}, "spread_in_decades": 1.3}]}, {"of": "From the path's start over the saddle. The molecule can desorb instead, so this doesn't rank gases by how readily they react.", "rates": [{"celsius": 400, "log10_per_second": {"r²SCAN+rVV10": 8.2, "HSE06-D3(BJ)": 9.0, "rev-vdW-DF2": 10.4, "RPBE": null}, "spread_in_decades": 2.2}, {"celsius": 600, "log10_per_second": {"r²SCAN+rVV10": 9.2, "HSE06-D3(BJ)": 9.8, "rev-vdW-DF2": 10.9, "RPBE": null}, "spread_in_decades": 1.7}, {"celsius": 800, "log10_per_second": {"r²SCAN+rVV10": 9.8, "HSE06-D3(BJ)": 10.3, "rev-vdW-DF2": 11.1, "RPBE": null}, "spread_in_decades": 1.3}, {"celsius": 1000, "log10_per_second": {"r²SCAN+rVV10": 10.2, "HSE06-D3(BJ)": 10.6, "rev-vdW-DF2": 11.3, "RPBE": null}, "spread_in_decades": 1.1}]}, {"of": "Backwards from the path's end over the saddle.", "rates": [{"celsius": 400, "log10_per_second": {"r²SCAN+rVV10": -7.8, "HSE06-D3(BJ)": -7.9, "rev-vdW-DF2": -6.1, "RPBE": -5.2}, "spread_in_decades": 1.8}, {"celsius": 600, "log10_per_second": {"r²SCAN+rVV10": -3.0, "HSE06-D3(BJ)": -3.1, "rev-vdW-DF2": -1.7, "RPBE": -1.0}, "spread_in_decades": 1.4}, {"celsius": 800, "log10_per_second": {"r²SCAN+rVV10": 0.0, "HSE06-D3(BJ)": -0.1, "rev-vdW-DF2": 1.0, "RPBE": 1.6}, "spread_in_decades": 1.1}, {"celsius": 1000, "log10_per_second": {"r²SCAN+rVV10": 2.0, "HSE06-D3(BJ)": 2.0, "rev-vdW-DF2": 2.9, "RPBE": 3.4}, "spread_in_decades": 0.9}]}]}, "states": {"about": "All of these are r²SCAN+rVV10's, unless a key names another method. An atom's number is its place in the cell, and a bonded neighbour is any atom within about 1.3 times the sum of the covalent radii, which at a saddle can be a mere contact. Energies count from the surface before the step, with any arriving gas far away. An imaginary wavenumber is from DFT's curvature along a direction that the optimiser's model gave, so its size is a lower limit. Bader's charges are left out where their basins were doubtful, and on a slab with covalent bonds between like atoms, where their signs can mislead. Löwdin's are on another scale, and are too positive by the electrons that their orbitals miss, as their mean shows. Atoms' moments are Hirshfeld's. A slab's gap and edges are those of the whole thin slab at its k-points, surface states and underside included, so they aren't the material's own. Those points omit Γ, so they can overstate even the slab's gap, and serve only to compare states. Where a molecule has no bound empty level, its LUMO is a state of its box. The dipole is the whole cell's, and is positive where its positive end is on top.", "in_order": [{"state": "the surface before the step", "is": "a minimum", "bonded_neighbours_Å": {"Si1": "Si10 2.33, Si14 2.33, Si13 2.33", "Si5": "Si18 2.33, Si14 2.33, Si17 2.33"}, "loewdin_charges_e": {"Si1": 0.03, "Si5": 0.03, "mean of all atoms": 0.04}, "moments_muB": {"cell": 0.0, "Si1": -0.58, "Si5": 0.58}, "gap_eV": {"r²SCAN+rVV10": 1.05, "HSE06-D3(BJ)": 1.42}, "band_edges_from_the_vacuum_eV": {"r²SCAN+rVV10": {"highest_filled": -5.02, "lowest_empty": -3.98}, "HSE06-D3(BJ)": {"highest_filled": -5.24, "lowest_empty": -3.82}}, "dipole_e_Å": -0.02}, {"state": "the arriving gas", "is": "a molecule of SiCl₄", "lengths_Å": {"Si89–Cl90": 2.02}, "bonded_neighbours_Å": {"Si89": "Cl90 2.02, Cl91 2.02, Cl92 2.02, Cl93 2.02", "Cl90": "Si89 2.02"}, "loewdin_charges_e": {"Si89": 1.19, "Cl90": -0.2, "mean of all atoms": 0.08}, "homo_lumo_gap_eV": {"r²SCAN+rVV10": 7.08, "HSE06-D3(BJ)": 7.89}}, {"state": "the path's start", "is": "a minimum", "energy_eV": -0.35, "lengths_Å": {"Si89–Si5": 4.17, "Cl90–Si1": 3.6, "Si89–Cl90": 2.03}, "bonded_neighbours_Å": {"Si1": "Si10 2.32, Si14 2.33, Si13 2.33", "Si5": "Si18 2.32, Si14 2.32, Si17 2.33", "Si89": "Cl92 2.02, Cl93 2.02, Cl91 2.02, Cl90 2.03", "Cl90": "Si89 2.03"}, "loewdin_charges_e": {"Si1": 0.02, "Si5": 0.02, "Si89": 1.17, "Cl90": -0.19, "mean of all atoms": 0.04}, "moments_muB": {"cell": 0.0, "Si1": -0.55, "Si5": 0.54}, "gap_eV": {"r²SCAN+rVV10": 1.06, "HSE06-D3(BJ)": 1.44}, "dipole_e_Å": 0.02}, {"state": "the saddle", "is": "a saddle", "energy_eV": 0.2, "lengths_Å": {"Si89–Si5": 3.07, "Cl90–Si1": 3.06, "Si89–Cl90": 2.09}, "angles_deg": {"Cl90–Si89–Si5": 82, "Si89–Cl90–Si1": 132}, "imaginary_wavenumber_per_cm": 124, "bonded_neighbours_Å": {"Si1": "Si14 2.30, Si13 2.32, Si10 2.33", "Si5": "Si14 2.34, Si17 2.36, Si18 2.37", "Si89": "Cl93 2.04, Cl91 2.04, Cl92 2.07, Cl90 2.09", "Cl90": "Si89 2.09"}, "loewdin_charges_e": {"Si1": 0.26, "Si5": -0.17, "Si89": 1.09, "Cl90": -0.19, "mean of all atoms": 0.04}, "gap_eV": {"r²SCAN+rVV10": 0.57, "HSE06-D3(BJ)": 0.92}, "dipole_e_Å": -0.43}, {"state": "the path's end", "is": "a minimum", "energy_eV": -2.58, "lengths_Å": {"Si89–Si5": 2.36, "Cl90–Si1": 2.08, "Si89–Cl90": 4.14}, "bonded_neighbours_Å": {"Si1": "Cl90 2.08, Si10 2.34, Si14 2.35, Si13 2.35", "Si5": "Si17 2.35, Si89 2.36, Si14 2.36, Si18 2.36", "Si89": "Cl92 2.04, Cl93 2.05, Cl91 2.05, Si5 2.36", "Cl90": "Si1 2.08"}, "loewdin_charges_e": {"Si1": 0.38, "Si5": -0.01, "Si89": 0.92, "Cl90": -0.24, "mean of all atoms": 0.04}, "gap_eV": {"r²SCAN+rVV10": 1.26, "HSE06-D3(BJ)": 1.67}, "dipole_e_Å": -0.3}]}, "structures": {"about": "Positions in Å of the reacting groups and the atoms that hold them, with the vacuum along +z. The slab is periodic in its plane, so two bonded atoms may be printed a cell apart. The minima and saddles are r²SCAN+rVV10's.", "the path's start": "Si1 0.00 2.20 17.57; Si5 1.93 5.55 17.59; Si10 0.00 -0.02 16.89; Si13 -1.92 3.33 16.91; Si14 1.93 3.32 16.92; Si17 0.00 6.66 16.92; Si18 3.86 6.66 16.90; Si89 1.67 5.13 21.73; Cl90 0.64 3.65 20.80; Cl91 0.91 6.92 21.20; Cl92 1.52 4.90 23.73; Cl93 3.62 5.03 21.18", "the saddle": "Si1 0.06 2.25 17.23; Si5 1.91 5.52 17.95; Si10 0.00 -0.05 16.92; Si13 -1.95 3.36 16.89; Si14 2.00 3.44 16.88; Si17 0.08 6.62 16.95; Si18 3.77 6.60 16.98; Si89 1.49 4.84 20.92; Cl90 0.34 3.30 20.09; Cl91 0.66 6.70 20.87; Cl92 1.19 4.34 22.91; Cl93 3.53 4.68 20.82", "the path's end": "Si1 0.00 2.19 17.62; Si5 1.91 5.56 17.72; Si10 0.02 -0.01 16.81; Si13 -1.93 3.33 16.91; Si14 1.94 3.33 16.95; Si17 -0.02 6.66 16.94; Si18 3.85 6.67 16.94; Si89 1.92 5.65 20.07; Cl90 0.01 2.00 19.69; Cl91 2.43 7.52 20.75; Cl92 0.11 5.27 20.93; Cl93 3.28 4.34 20.85"}, "run_times": ["relaxations with the learned potential PET-MAD and D3(BJ) (88 atoms): 55 s on 8 vCPUs (AMD EPYC).", "r²SCAN+rVV10 relaxation in our DFT code, with the learned potential PET-MAD choosing the steps, 6 runs (88 to 93 atoms): 64 to 409 s each on 16 vCPUs (AMD EPYC, Intel Xeon).", "r²SCAN+rVV10 single point in our DFT code, with a search for lower electronic states, 9 runs (88 to 93 atoms): 147 to 254 s each on 16 vCPUs (AMD EPYC, Intel Xeon, Intel Xeon 6975P-C).", "search for the step's paths with the learned potential PET-MAD and D3(BJ) (93 atoms): 700 s on 16 vCPUs (AMD EPYC).", "r²SCAN+rVV10 relaxation of a molecule in our DFT code, with the learned potential PET-MAD choosing the steps (5 atoms): 13 s on 8 vCPUs (AMD EPYC).", "r²SCAN+rVV10 single point of a molecule in our DFT code, with a search for lower electronic states (5 atoms): 20 s on 8 vCPUs (AMD EPYC).", "r²SCAN+rVV10 search for saddles and their ends in our DFT code, with the learned potential PET-MAD choosing the steps (93 atoms): 1,462 s on 16 vCPUs (Intel Xeon).", "rev-vdW-DF2 single point of a molecule in our DFT code, with a search for lower electronic states (5 atoms): 12 s on 8 vCPUs (AMD EPYC).", "RPBE single point of a molecule in our DFT code, with a search for lower electronic states (5 atoms): 16 s on 8 vCPUs (Intel Xeon).", "HSE06-D3(BJ) single point of a molecule in our DFT code, with a search for lower electronic states (5 atoms): 14 s on 8 vCPUs (AMD EPYC).", "rev-vdW-DF2 single point in our DFT code, with a search for lower electronic states (88 atoms): 106 s on 16 vCPUs (AMD EPYC).", "RPBE single point in our DFT code, with a search for lower electronic states (88 atoms): 96 s on 16 vCPUs (AMD EPYC).", "HSE06-D3(BJ) single point in our DFT code, with a search for lower electronic states (88 atoms): 16 s on one H200.", "rev-vdW-DF2 single points on 3 structures in our DFT code, with a search for lower electronic states (93 atoms): 309 s on 16 vCPUs (Intel Xeon).", "RPBE single points on 3 structures in our DFT code, with a search for lower electronic states (93 atoms): 153 s on 16 vCPUs (AMD EPYC).", "HSE06-D3(BJ) single points on 3 structures in our DFT code, with a search for lower electronic states (93 atoms): 44 s on one H100.", "r²SCAN+rVV10 force constants by finite differences in our DFT code, 4 runs (88 to 93 atoms): 583 to 4,124 s each on 16 vCPUs (AMD EPYC, Intel Xeon).", "r²SCAN+rVV10 force constants by finite differences in our DFT code (5 atoms): 76 s on 8 vCPUs (AMD EPYC)."]}